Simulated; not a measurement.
{"formula": "Tl3TaS4", "space_group": "I-43m", "property": "relaxed structure and ground state", "method": {"name": "rev-vdW-DF2", "program": "VASP 6.6.1", "in_general": "The crystal is relaxed with density functional theory in VASP, a plane-wave PAW code, using rev-vdW-DF2, a nonlocal van der Waals functional, with spin. DFT starts from a learned potential's guess (PET-MAD or PET-OMat) where that lies near the starting structure, and from the starting structure too where the guess goes far. A few collinear magnetic orders are tried wherever a moment survives, and the relaxation keeps the starting symmetry unless such an order lowers it. All this is at 0 K, for perfectly ordered crystals, without zero-point energy, spin–orbit coupling or a Hubbard U. VASP gives the energies, forces and stresses, and our own optimiser moves the atoms and the cell, with the stress corrected for the finite cutoff.", "caveats": ["Spin–orbit coupling, which is left out, may narrow this gap. In our tests on 202 insulators with thallium, pooled over methods from PBE and r²SCAN to hybrids and G₀W₀, it took 0.15 eV off the gap in the median, and up to 1.0."]}, "values": {"volume_Å3_per_atom": 28.47, "density_g_per_cm3": 6.72, "formation_energy_eV_per_atom": -0.712, "band_gap_eV": 2.46, "least_direct_gap_eV": 2.54, "magnetic_order": "none"}, "structure": {"cell": {"a": 7.694}, "sites": [["Tl", "6b", 0, 0.5, 0.5], ["Ta", "2a", 0, 0, 0], ["S", "8c", 0.1717, 0.1717, 0.1717]], "relaxed_in": "rev-vdW-DF2", "starting_structure": "a measured one from the Crystallography Open Database", "before_relaxation": {"space_group": "I-43m", "cell": {"a": 7.67}, "sites": [["Tl", "6b", 0, 0.5, 0.5], ["Ta", "2a", 0, 0, 0], ["S", "8c", 0.18, 0.18, 0.18]]}}, "measured": ["Measured at an unlisted temperature: a = 7.670 Å (Crevecoeur, Acta Crystallographica 17, 757, 1964; COD 2310548). The relaxed volume is 0.9% larger. In the measured cell, the relaxed fractional coordinates put every atom within 0.11 Å of its measured place. One Ta atom's 4 nearest S in the measured crystal lie at a mean of 2.39 Å, and in the relaxed one the same atoms lie at a mean of 2.29 Å. Either the calculation or the measurement may be at fault, since published coordinates are often much less sure than the cell."], "notes_on_the_results": {"notes": ["Relaxed Tl₃TaS₄: space group I-43m, 8 atoms in the primitive cell, 28.47 Å³ per atom, 6.72 g/cm³", "Neighbours: Tl has 4 S at 3.14 Å [TlS₄, with angles of 73 and 130°]. Ta has 4 S at 2.29 Å [TaS₄ tetrahedron]. S has 1 Ta at 2.29 Å and 3 Tl at 3.14 Å. The shortest Tl–Tl distance is 3.85 Å and Tl–Ta 3.85 Å.", "Formation energy: −0.712 eV per atom, from hcp Tl (space group P6_3/mmc), bcc Ta (space group Im-3m) and orthorhombic S₈ (space group Fddd).", "Magnetism: no moments survive from a start with parallel spins.", "Band gap (rev-vdW-DF2): 2.46 eV, indirect, from N to H. The least direct gap is 2.54 eV, at N. Spin–orbit coupling, which is left out, may narrow this gap. In our tests on 202 insulators with thallium, pooled over methods from PBE and r²SCAN to hybrids and G₀W₀, it took 0.15 eV off the gap in the median, and up to 1.0."]}, "run_times": {"this_calculation": ["VASP, rev-vdW-DF2 single point (8 atoms, 3×3×3 k-mesh, spin-polarised, light settings): 36 s on 16 vCPUs (AMD EPYC).", "The learned potential PET-OMat, finite-difference Hessian to precondition DFT's relaxation, 2 runs (8 atoms): 9 to 13 s each on 4 vCPUs (AMD EPYC).", "VASP, rev-vdW-DF2 relaxation, 2 runs (8 atoms): 95 s (3×3×3 k-mesh, 4 steps) and 99 s (5×5×5 k-mesh, 3 steps) on 16 vCPUs (AMD EPYC).", "VASP, rev-vdW-DF2 single point with band energies (8 atoms, 4×4×4 k-mesh, bands at 90 k-points): 4.0 min on 16 vCPUs (AMD EPYC).", "Together these used 2.1 vCPU-hours."]}}